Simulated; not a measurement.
{"formula": "La3FeC4", "space_group": "C2/m", "property": "electric field gradients and quadrupole couplings", "method": {"name": "r²SCAN", "program": "dft", "known_error": "In our tests on 74 crystals, none a known magnet or with a U, 83 quadrupole couplings lay typically 10% from the measured ones, but small ones can be far off, and in four salts with nearly degenerate d orbitals Fe's Mössbauer splittings were mostly 1.6 to 3 times too large."}, "notes": ["The gradients are for atoms at rest. Vzz is the tensor's principal value of largest size. A coupling is the size of eQVzz/h, for the isotope's tabulated quadrupole moment Q (Stone, IAEA, INDC(NDS)-0833, 2021). A site's number counts its element's sites in the structure's order.", "The gradients are those of the magnetic state, whose order, uneven filling of the orbitals or slight distortion can give a site a gradient or an asymmetry that the structure's symmetry forbids. Where it makes a site's atoms differ, the largest is given. An NQR line leaves out the hyperfine field of that order, which would split it.", "The remaining notes are on the crystal's structure and ground state.", "r²SCAN puts the magnetic metals Cr, Fe and Co too low in energy beside many of their compounds, so one that has been made can seem unstable, most of all where that element is among its competing phases.", "r²SCAN can give a metal moments that are too large, or that the real one lacks, and can choose the wrong order."], "caution": "Some of these results are doubtful; see the notes after them.", "structure": {"cell": {"a": 16.426, "b": 3.794, "c": 4.501, "beta": 99.48}, "sites": [["La", "2a", 0, 0, 0], ["La", "4i", 0.1742, 0, 0.7122], ["Fe", "2d", 0, 0.5, 0.5], ["C", "4i", 0.3352, 0, 0.7753], ["C", "4i", 0.4049, 0, 0.6582]], "relaxed_in": "r²SCAN", "starting_structure": "a calculated one from the Open Quantum Materials Database"}, "values": {"sites": {"La1": {"Vzz_1e21_V_per_m2": 36.8, "asymmetry": 0.16, "Vzz_axis": "at 76° to its shortest bond (to C)", "isotope": "139La", "quadrupole_coupling_size_MHz": 183, "highest_NQR_line_MHz": 39.2}, "La2": {"Vzz_1e21_V_per_m2": -8.15, "asymmetry": 0.87, "Vzz_axis": "at 42° to its shortest bond (to C)", "isotope": "139La", "quadrupole_coupling_size_MHz": 40.6, "highest_NQR_line_MHz": 7.99}, "Fe": {"Vzz_1e21_V_per_m2": -14.3, "asymmetry": 0.21}, "C1": {"Vzz_1e21_V_per_m2": -3.91, "asymmetry": 0.12}, "C2": {"Vzz_1e21_V_per_m2": -4.3, "asymmetry": 0.06}}}, "ground_state": {"method": "r²SCAN", "program": "dft", "energy_above_hull_meV_per_atom": 38, "magnetic_order": "ferromagnetic", "kind_of_order_is_decided_in_this_method": false}, "notes_on_the_results": {"notes": ["At Fe, C1 and C2, a coarser mesh of k-points may change the gradient by up to a quarter, or by 0.04 × 10²¹ V/m² where it is small.", "Where the asymmetry is near 1, Vzz's sign and axis say little.", "The remaining notes are on the crystal's structure and ground state.", "The crystal's relaxation began in space group P-1 with 8 atoms in the primitive cell, and ended within 0.03 Å of the higher symmetry of space group C2/m.", "The magnetic order is undecided, since the lowest states are too close to rank with confidence."]}, "run_times": {"this_property": ["r²SCAN single point with electric field gradients, 2 runs (8 atoms, spin-polarised): 1.9 min (1,512 k-points) and 4.0 min (2,992 k-points) on 16 vCPUs (AMD EPYC)."]}}